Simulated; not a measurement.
{"formula": "NiRu3Al4", "space_group": "Pmmm", "property": "surface energy and work function", "of": {"face": "(0 0 1)", "terminations": ["RuAl, with Al at 2.07 Å beneath it as cut", "Al, with Ru at 0.09 Å beneath it as cut"]}, "method": {"name": "r²SCAN on a slab", "program": "dft", "known_error": "In our r²SCAN tests, work functions were 0.2 eV too low on average and up to 0.7 (37 faces of 16 crystals), and five elements' mean surface energies within 21% of measurement; compounds' are untested."}, "notes": ["The surface stress is rough: in our test on one face of a metal, it went from 0.8 to 1.9 N/m with the mesh and the thickness.", "The cut breaks 32.1 Ru–Al (2.56 to 2.63 Å), 16.1 Al–Al (2.93 Å) and 16.1 Ru–Ru (2.99 Å) bonds per nm², for the two new faces together.", "The slab's two sides differ, so its energy and stress are their means, and any pair of numbers is in the order of the terminations.", "The slab is bare and stoichiometric. A learned potential (PET-OMat) chose its cut and starting positions, from which r²SCAN relaxed it, with its middle held. A reconstruction may have been missed, and no other thickness was tried."], "structure": {"cell": {"a": 3.009, "b": 4.14, "c": 8.295}, "sites": [["Ni", "1a", 0, 0, 0], ["Ru", "1c", 0, 0, 0.5], ["Ru", "2r", 0, 0.5, 0.2397], ["Al", "1f", 0.5, 0.5, 0], ["Al", "1h", 0.5, 0.5, 0.5], ["Al", "2s", 0.5, 0, 0.25]], "relaxed_in": "r²SCAN", "starting_structure": "a calculated one from the Alexandria database", "slab": {"atoms": 16, "thickness_A": 16.6, "surface_cell": {"a": 3.01, "b": 4.14, "gamma": 90.0}}}, "values": {"mean_surface_energy_J_per_m2": 2.44, "work_function_eV": [4.8, 4.8], "mean_tensile_surface_stress_averaged_over_directions_N_per_m": 3.0, "outer_atoms_move_out_from_slab_middle_A": [{"Ru": -0.01, "Al": -0.05}, {"Al": -0.01}]}, "ground_state": {"method": "r²SCAN", "program": "dft", "energy_above_hull_meV_per_atom": 6, "magnetic_order": "none"}, "notes_on_the_results": {"notes": ["Another cut of this face gives 2.49 J/m², as the mean of its two sides."]}, "run_times": {"this_property": ["The learned potential PET-OMat, first guess at the structure, which DFT may not use (8 atoms): 14 s on 4 vCPUs (Intel Xeon).", "The learned potential PET-OMat, screening and relaxations of candidate slabs, 4 runs (at most 112 atoms): from 33 s (1 face) to 2.6 min (12 faces) on 16 vCPUs (AMD EPYC), summing to 4.6 min.", "r²SCAN relaxation in a fixed cell, 5 runs (cell with vacuum, 5 steps): from 22 s (16 atoms, 108 k-points) to 2.1 min (48 atoms, 24 k-points) on 16 vCPUs (Intel Xeon), summing to 4.4 min.", "r²SCAN single point, 9 runs: from 17 s (8 atoms, 2,016 k-points) to 65 s (24 atoms, 108 k-points, cell with vacuum) on 16 vCPUs, summing to 5.5 min.", "Together these used 3.9 vCPU-hours.", "These runs were for 5 cuts of its faces together."]}}